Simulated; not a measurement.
{"formula": "Sr3Zn8Ga3", "space_group": "C2/m", "property": "orbital make-up of the electronic states", "method": {"name": "r²SCAN, with Löwdin's projections of the states", "program": "our DFT code", "known_error": "In our tests on 61 crystals, our DFT code and VASP agreed within 0.05 eV on a centre and 1 point on a share nine times in ten, but another choice of orbitals often changes a share by 10 to 60% of itself, and typically moves a centre by 0.1 eV, or by 0.3 for an early metal's d and 0.7 for a metal's p."}, "notes": ["Our DFT code projects the states on free atoms' orbitals, made orthogonal by Löwdin's method, and our own script averages over energy, so counts and shares are approximate.", "A shell's centre is the mean energy of the middle 80% of its filled states, over all its element's atoms, and its marks are the means around their 10% and 90% points. Its count includes its share of the bonds, so a formally empty shell has one too.", "In our tests against measurement (in arXiv:1505.05245 and arXiv:2007.11150), r²SCAN put the d states of Zn and Cd 1.6 to 3.2 eV too high.", "Energies are from the Fermi level, and states are counted down to −17 eV. A shell may have gaps between its marks, so its centre is a mean and needn't be a level. Weight in a distant band can pull a mark far out, and the centre too.", "Densities of states are of both spins, and are converged to about 5%, except beside narrow peaks and in dips. Those at the Fermi level are averaged over about 0.1 eV, so beside a steep edge they take in its tail.", "The rest of the states lies in shells that aren't named, such as most elements' outer s, or in no orbital, as between the atoms. Most metals' empty p shells aren't projected on, so their neighbours' counts and shares take in part of that weight.", "The empty d shell of Sr is projected on for the shares, and not for the counts.", "The d shell of Sr is wide enough to take in part of the neighbours' states, so its weight at the Fermi level can be too high."], "structure": {"cell": {"a": 16.179, "b": 4.47, "c": 9.406, "beta": 124.79}, "sites": [["Sr", "2a", 0, 0, 0], ["Sr", "4i", 0.3026, 0, 0.3028], ["Zn", "4i", 0.1323, 0, 0.8518], ["Zn", "4i", 0.1389, 0, 0.4148], ["Zn", "4i", 0.3376, 0, 0.9845], ["Zn", "4i", 0.4994, 0, 0.2934], ["Ga", "2c", 0, 0, 0.5], ["Ga", "4i", 0.3385, 0, 0.703]], "relaxed_in": "r²SCAN", "starting_structure": "a calculated one from the Alexandria database"}, "values": {"filled_shells": {"Zn 3d": {"electrons_per_atom": 10.0, "centre_eV": -7.5, "lower_mark_eV": -7.9, "upper_mark_eV": -7.1}, "Ga 4s": {"electrons_per_atom": 1.6, "centre_eV": -6.2, "lower_mark_eV": -8.5, "upper_mark_eV": -2.4}, "Ga 4p": {"electrons_per_atom": 3.4, "centre_eV": -2.23, "lower_mark_eV": -5.8, "upper_mark_eV": -0.5}}, "states_at_the_fermi_level_per_eV_per_atom": 0.36, "mean_states_per_eV_per_atom_in_ranges_from_the_fermi_level": {"−1.5 to 0 eV": 0.42, "−0.3 to 0 eV": 0.4, "0 to 0.3 eV": 0.37, "0 to 1.5 eV": 0.34}, "shares_at_the_fermi_level_percent": {"Sr 4d": 33, "Ga 4p": 28, "Ga 4s": 2, "Zn 3d": 1, "the rest": 36}, "states_at_the_fermi_level_per_eV_per_atom_of_its_element": {"Sr 4d": 0.56, "Zn 3d": 0.008, "Ga 4s": 0.04, "Ga 4p": 0.47}}, "ground_state": {"method": "r²SCAN", "program": "our DFT code", "energy_above_hull_meV_per_atom": 78, "magnetic_order": "none"}, "notes_on_the_results": {"notes": ["Within 1.5 eV of the Fermi level the density of states, per eV and atom and averaged over about 0.1 eV, is highest (0.52) at −1.10 eV. Within 1.5 eV of the Fermi level it is lowest (0.27) at +0.65 eV."]}, "run_times": {"this_property": ["Our DFT code, r²SCAN single point with density of states, 2 runs (14 atoms, 9×9×9 k-mesh, 16×16×16 k-mesh for the density of states): 3.2 to 4.1 min each on 16 vCPUs (AMD EPYC).", "Of these, the runs added for the analysis of the shells (methods run: r²SCAN) used 66 vCPU-minutes.", "Of these, the runs added for the analysis of the Fermi level (methods run: r²SCAN) used 51 vCPU-minutes.", "A calculation may also rest on runs that weren't added for it."]}}